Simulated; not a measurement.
{"material": "amorphous SiO₂/largely crystalline HfO₂ with an oxide layer of 75% Sn and 25% Lu", "family": "dipole layers between amorphous silica and largely crystalline hafnia", "design": {"dopant": "Lu", "codopant": "Sn", "share": 75}, "added_cations_1e14_per_cm2": {"Lu": 1.81, "Sn": 5.44}, "method": "Learned potentials made this structure. NEP89 quenched the two films, and PET-MAD relaxed them, and then, with every mass set to 25 u, melted the middle of the stack at 5000 K, held it at 3200 K for 4.5 ps, cooled it to 1400 K in 9 ps and then to 100 K, and relaxed it. r²SCAN at 500 eV (PAW, Γ point, dipole correction) then relaxed it for up to 12 steps, towards 0.12 eV/Å. Atoms tagged 0 stayed where the potentials put them, and those tagged 2 moved as one body. The undoped stacks' and crystalline oxides' values were calculated beforehand in the DFT code, with the same PAW files. A threshold shift is the vacuum step of a blank, which is the same stack with a layer of HfO₂, less this stack's.", "check_against_measurements": "This method missed its check: for six elements, differences between mean shifts were 0.32 V off, where 0.25 was allowed and predicting no change gives 0.44. That supports a large change's direction, and not its size. The other quantities are unchecked. No measured shift was compared for Lu. No measured shift was compared for Sn.", "limits": "There is no silicon channel, gate metal or fixed charge, and the layer was put at the interface by hand. The potentials have no explicit long-range electrostatics. PET-MAD's energies favour large dipoles more than r²SCAN's do, so it probably exaggerates differences between layers. The slab's free faces can set its gap. The melt's height is fixed by an assumed volume for each oxide, which the added thickness mostly repeats.", "note": "This is one small glass. Its step scatters from glass to glass by 0.6 to 1.2 V, depending on the layer, so only the mean of many is a prediction. A state's shares are as the DFT code divides it among the atoms, and another division would give other shares.", "zero_of_the_shifts": "The blank only adds HfO₂ to HfO₂, which should shift nothing, yet its vacuum step lies 0.26 ± 0.05 V from that of the stack with no layer, for an unknown cause. So the zero of these shifts is unsure by about that much, and those from the blank were mostly more negative than the measured ones. This layer's mean shift is negative from the blank and positive from the stack with no layer, so the calculation doesn't show which way it moves a threshold.", "threshold_shift_of_all_cells_V": {"mean": -0.09, "standard_error": 0.071, "cells": 122, "mean_from_the_stack_with_no_layer": 0.162}, "r2SCAN": {"vacuum_step_hafnia_less_silica_eV": -2.397, "slab_gap_eV": 3.141, "highest_filled_state_shares": {"O": 0.95, "Si": 0.03, "Hf": 0.02, "Sn": 0.01, "Lu": 0.0}, "lowest_empty_state_shares": {"O": 0.57, "Si": 0.01, "Hf": 0.13, "Sn": 0.28, "Lu": 0.01}, "threshold_shift_V": 1.295, "largest_force_left_eV_per_angstrom": 0.087, "dopants": {"Lu": {"effective_coordination_number": 4.76, "oxygen_bond_angstrom": 2.187, "share_of_its_oxygens_on_Si": 0.2, "share_of_its_oxygens_on_Hf": 0.8}, "Sn": {"effective_coordination_number": 5.42, "oxygen_bond_angstrom": 2.053, "share_of_its_oxygens_on_Si": 0.34, "share_of_its_oxygens_on_Hf": 0.72}}, "Si_O_Si_bridges": 40, "oxygens_on_one_Si": 16, "O_O_bonds": 0}, "structure_from_the_learned_potentials": {"cell_angstrom": [10.5, 10.5, 29.0], "elements": "O Si O Si O O Si Si O Si O Si O O O O Si O O O O Si Si O O O Si O O O O O Si O O O O Si O O O O Si O O Si Si Si O O O Si O O Si O O O O O O Si Si O O O O O Si Si Si Si O O O O O Hf O Hf O Hf O O O O Hf O O O Hf O O O Hf Hf O O O O O Hf O O O Hf O O O O O Hf Hf Hf Hf Hf Hf O O Hf O O O O Hf Hf O Hf O O Hf O Hf O O O O Hf Hf Hf O O O O O O Sn O O Sn O O O O Lu Sn O O O Sn Sn Sn Lu O O O O", "tags": "11000111100000111010100001100110101010001001010000001100100111111111110012121112111122121221121111122122122212211212212221221212222211112212121111111111111111111111111", "positions_angstrom": [[2.519, 10.31, 13.009], [8.433, 3.848, 13.226], [5.775, 4.204, 5.459], [0.482, 7.724, 6.103], [7.397, 4.171, 7.469], [2.811, 3.586, 9.812], [5.773, 0.892, 9.998], [4.852, 8.398, 11.88], [6.877, 3.747, 12.866], [7.151, 4.893, 6.022], [1.87, 5.605, 8.338], [2.647, 4.184, 8.348], [4.549, 8.046, 6.36], [10.038, 4.964, 7.334], [9.4, 4.056, 11.9], [6.632, 5.027, 10.168], [6.254, 6.556, 9.831], [0.224, 9.252, 5.558], [7.472, 7.677, 9.678], [6.677, 8.81, 7.473], [6.591, 2.357, 9.481], [1.114, 0.074, 6.011], [10.056, 5.0, 5.703], [2.691, 8.866, 8.264], [0.391, 0.531, 7.379], [1.42, 4.787, 11.704], [2.664, 3.766, 11.421], [0.072, 7.45, 7.678], [1.223, 1.496, 5.23], [10.236, 5.732, 9.863], [7.51, 8.539, 17.014], [8.544, 4.627, 5.198], [3.209, 9.738, 9.619], [0.797, 4.043, 5.222], [0.312, 0.963, 12.116], [3.434, 2.932, 5.514], [6.959, 10.367, 9.595], [5.918, 7.465, 6.992], [4.088, 4.281, 7.613], [10.306, 6.548, 5.22], [2.996, 1.226, 15.266], [8.363, 1.619, 7.564], [0.286, 5.98, 8.359], [8.163, 1.134, 11.881], [2.669, 10.062, 6.064], [9.141, 6.727, 13.734], [9.507, 0.617, 8.186], [7.537, 9.067, 8.819], [5.611, 6.534, 8.284], [2.092, 7.518, 6.051], [8.942, 9.605, 8.291], [4.738, 3.371, 6.417], [9.273, 9.464, 11.36], [9.802, 1.14, 9.692], [7.131, 2.637, 7.954], [1.788, 3.089, 7.476], [9.964, 6.569, 12.329], [5.706, 2.26, 7.187], [6.842, 6.506, 6.055], [2.127, 3.477, 16.46], [4.474, 0.223, 9.238], [9.54, 0.598, 11.196], [4.255, 5.943, 16.299], [5.422, 7.034, 11.166], [4.56, 8.424, 13.508], [3.652, 8.742, 10.827], [5.258, 1.658, 11.33], [2.088, 0.177, 10.339], [1.9, 0.774, 11.874], [10.385, 5.279, 11.43], [1.808, 2.898, 5.838], [3.081, 8.616, 6.698], [9.231, 0.222, 19.87], [2.077, 9.023, 23.798], [10.077, 7.28, 14.897], [5.577, 9.021, 23.793], [0.291, 8.601, 17.967], [0.253, 7.022, 19.596], [3.682, 8.411, 18.169], [3.828, 2.624, 23.36], [0.916, 0.816, 17.96], [7.774, 1.602, 15.583], [7.156, 0.273, 18.148], [8.785, 2.543, 14.14], [3.83, 4.093, 21.969], [7.329, 4.092, 21.978], [3.396, 9.835, 14.733], [2.086, 6.58, 23.742], [5.987, 9.552, 11.753], [0.327, 4.096, 21.981], [7.327, 2.619, 23.364], [2.1, 9.203, 16.084], [2.076, 0.256, 20.139], [9.077, 6.579, 23.749], [3.759, 7.03, 19.681], [0.357, 1.707, 19.712], [9.044, 3.118, 16.56], [9.272, 0.469, 16.475], [5.549, 2.775, 20.088], [2.081, 3.772, 23.789], [7.331, 1.367, 21.778], [5.42, 9.615, 18.122], [3.836, 6.621, 21.783], [0.32, 1.37, 21.783], [0.679, 5.909, 17.957], [5.58, 5.21, 22.266], [0.325, 9.342, 21.984], [7.33, 6.62, 21.787], [1.96, 8.064, 19.87], [3.826, 9.341, 21.977], [9.075, 3.77, 23.797], [8.835, 4.049, 18.311], [2.067, 4.276, 18.399], [3.829, 7.872, 23.37], [3.833, 1.647, 19.739], [0.327, 7.875, 23.377], [9.077, 5.211, 22.273], [7.342, 10.29, 14.497], [5.579, 1.327, 23.73], [7.328, 7.872, 23.374], [3.826, 1.366, 21.778], [8.958, 2.726, 19.847], [7.33, 9.339, 21.979], [5.579, 6.577, 23.743], [6.552, 8.422, 15.296], [0.326, 2.623, 23.368], [5.5, 0.199, 20.099], [5.578, 10.455, 22.26], [0.329, 6.622, 21.792], [9.075, 9.023, 23.802], [2.076, 10.459, 22.266], [5.575, 3.769, 23.79], [7.339, 6.81, 19.697], [5.096, 9.624, 16.027], [2.132, 2.831, 19.898], [9.158, 5.527, 20.046], [2.076, 1.331, 23.734], [9.076, 10.459, 22.267], [7.212, 1.585, 19.691], [2.08, 5.212, 22.267], [7.084, 2.976, 18.15], [9.074, 1.328, 23.741], [5.478, 6.919, 15.987], [5.5, 5.555, 20.15], [3.968, 3.109, 18.165], [4.081, 4.344, 11.929], [7.739, 9.765, 12.596], [0.302, 3.3, 18.314], [3.962, 5.739, 18.013], [2.092, 9.676, 18.271], [8.616, 5.228, 14.113], [2.449, 2.295, 12.034], [7.26, 5.497, 18.178], [5.759, 8.029, 19.429], [1.093, 7.287, 16.212], [8.959, 9.658, 18.019], [3.824, 0.449, 18.095], [8.884, 8.044, 19.44], [2.212, 5.537, 20.079], [5.802, 3.596, 11.276], [4.024, 2.656, 16.083], [5.592, 4.272, 18.557], [0.426, 2.098, 16.34], [7.836, 7.801, 13.632], [2.848, 6.304, 15.684], [5.868, 1.955, 15.813], [4.916, 4.459, 16.106]]}, "structure_after_r2SCAN": {"cell_angstrom": [10.5, 10.5, 29.0], "elements": "O Si O Si O O Si Si O Si O Si O O O O Si O O O O Si Si O O O Si O O O O O Si O O O O Si O O O O Si O O Si Si Si O O O Si O O Si O O O O O O Si Si O O O O O Si Si Si Si O O O O O Hf O Hf O Hf O O O O Hf O O O Hf O O O Hf Hf O O O O O Hf O O O Hf O O O O O Hf Hf Hf Hf Hf Hf O O Hf O O O O Hf Hf O Hf O O Hf O Hf O O O O Hf Hf Hf O O O O O O Sn O O Sn O O O O Lu Sn O O O Sn Sn Sn Lu O O O O", "tags": "11000111100000111010100001100110101010001001010000001100100111111111110012121112111122121221121111122122122212211212212221221212222211112212121111111111111111111111111", "positions_angstrom": [[2.574, 10.283, 12.8], [8.458, 3.798, 13.112], [5.775, 4.204, 5.459], [0.482, 7.724, 6.103], [7.397, 4.171, 7.469], [2.836, 3.585, 9.808], [5.76, 0.874, 9.98], [4.824, 8.385, 11.772], [6.902, 3.675, 12.777], [7.151, 4.893, 6.022], [1.87, 5.605, 8.338], [2.647, 4.184, 8.348], [4.549, 8.046, 6.36], [10.038, 4.964, 7.334], [9.437, 4.044, 11.814], [6.658, 5.024, 10.158], [6.268, 6.543, 9.804], [0.224, 9.252, 5.558], [7.475, 7.682, 9.685], [6.677, 8.81, 7.473], [6.583, 2.357, 9.479], [1.114, 0.074, 6.011], [10.056, 5.0, 5.703], [2.691, 8.866, 8.264], [0.391, 0.531, 7.379], [1.454, 4.818, 11.694], [2.687, 3.791, 11.406], [0.072, 7.45, 7.678], [1.223, 1.496, 5.23], [10.233, 5.74, 9.851], [7.398, 8.545, 16.897], [8.544, 4.627, 5.198], [3.201, 9.757, 9.569], [0.797, 4.043, 5.222], [0.328, 0.956, 12.087], [3.434, 2.932, 5.514], [6.973, 10.382, 9.574], [5.918, 7.465, 6.992], [4.088, 4.281, 7.613], [10.306, 6.548, 5.22], [2.937, 1.258, 14.993], [8.363, 1.619, 7.564], [0.286, 5.98, 8.359], [8.159, 1.112, 11.79], [2.669, 10.062, 6.064], [9.042, 6.706, 13.602], [9.507, 0.617, 8.186], [7.537, 9.067, 8.819], [5.611, 6.534, 8.284], [2.092, 7.518, 6.051], [8.942, 9.605, 8.291], [4.738, 3.371, 6.417], [9.316, 9.46, 11.279], [9.836, 1.17, 9.668], [7.131, 2.637, 7.954], [1.788, 3.089, 7.476], [10.0, 6.564, 12.299], [5.706, 2.26, 7.187], [6.842, 6.506, 6.055], [2.149, 3.539, 16.06], [4.49, 0.203, 9.191], [9.562, 0.601, 11.15], [4.223, 5.973, 15.891], [5.397, 7.019, 11.103], [4.587, 8.392, 13.399], [3.605, 8.735, 10.763], [5.222, 1.646, 11.3], [2.093, 0.252, 10.231], [1.908, 0.811, 11.764], [10.419, 5.278, 11.394], [1.808, 2.898, 5.838], [3.081, 8.616, 6.698], [9.262, 0.301, 19.441], [2.15, 9.086, 23.36], [9.824, 7.347, 14.835], [5.65, 9.084, 23.356], [0.35, 8.648, 17.63], [0.33, 7.076, 19.206], [3.781, 8.487, 17.809], [3.901, 2.686, 22.923], [1.006, 0.886, 17.561], [7.775, 1.56, 15.421], [7.23, 0.466, 17.605], [8.864, 2.484, 13.975], [3.903, 4.156, 21.532], [7.402, 4.155, 21.541], [3.463, 9.874, 14.506], [2.159, 6.643, 23.305], [5.924, 9.577, 11.64], [0.4, 4.159, 21.544], [7.4, 2.682, 22.927], [2.13, 9.226, 15.786], [2.135, 0.322, 19.727], [9.15, 6.642, 23.312], [3.827, 7.079, 19.268], [0.425, 1.793, 19.281], [9.13, 3.012, 16.299], [9.397, 0.368, 16.084], [5.616, 2.846, 19.649], [2.154, 3.835, 23.352], [7.404, 1.43, 21.341], [5.519, 9.657, 17.815], [3.909, 6.684, 21.346], [0.393, 1.433, 21.346], [0.719, 5.962, 17.555], [5.653, 5.273, 21.829], [0.398, 9.404, 21.547], [7.403, 6.682, 21.35], [2.039, 8.126, 19.469], [3.899, 9.404, 21.54], [9.148, 3.833, 23.36], [8.921, 4.131, 17.916], [2.121, 4.335, 17.99], [3.902, 7.935, 22.933], [3.903, 1.73, 19.308], [0.4, 7.938, 22.94], [9.15, 5.274, 21.836], [7.393, 10.239, 14.318], [5.652, 1.39, 23.292], [7.401, 7.934, 22.937], [3.899, 1.429, 21.341], [9.004, 2.808, 19.439], [7.403, 9.402, 21.542], [5.652, 6.64, 23.306], [6.555, 8.412, 15.051], [0.399, 2.686, 22.93], [5.626, 0.266, 19.663], [5.651, 10.518, 21.823], [0.402, 6.685, 21.355], [9.148, 9.085, 23.364], [2.149, 10.521, 21.829], [5.648, 3.832, 23.353], [7.402, 6.899, 19.24], [5.159, 9.684, 15.735], [2.215, 2.888, 19.481], [9.217, 5.598, 19.627], [2.149, 1.394, 23.297], [9.149, 10.522, 21.83], [7.282, 1.684, 19.247], [2.154, 5.275, 21.83], [7.135, 3.081, 17.712], [9.147, 1.391, 23.304], [5.47, 6.946, 15.73], [5.569, 5.597, 19.703], [4.033, 3.178, 17.741], [4.112, 4.338, 11.923], [7.714, 9.732, 12.408], [0.368, 3.39, 17.953], [3.951, 5.773, 17.598], [2.164, 9.728, 17.904], [8.58, 5.194, 13.996], [2.429, 2.327, 12.027], [7.328, 5.575, 17.736], [5.782, 8.085, 19.16], [1.071, 7.339, 15.869], [9.016, 9.686, 17.657], [3.894, 0.502, 17.715], [8.966, 8.122, 19.108], [2.242, 5.601, 19.67], [5.804, 3.574, 11.21], [4.037, 2.704, 15.678], [5.651, 4.352, 18.098], [0.508, 2.063, 15.85], [7.734, 7.736, 13.362], [2.827, 6.359, 15.268], [5.856, 1.986, 15.426], [4.906, 4.51, 15.654]]}, "run_times": ["melt and quench of 2 cells with the learned potential PET-MAD, 64 runs (167 atoms): 2,305 to 6,877 s each on 4 vCPUs (AMD EPYC, Intel Xeon).", "r²SCAN relaxation, 128 runs (167 atoms): 154 to 1,148 s each on 16 vCPUs (AMD EPYC, Intel Xeon).", "HSE06 single point, 4 runs (167 atoms): 559 to 958 s each on 16 vCPUs (AMD EPYC, Intel Xeon)."]}